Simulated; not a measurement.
{"formula": "C7H8BrNO", "space_group": "P-1", "property": "Bader charges", "method": {"name": "r²SCAN+rVV10, with Bader's analysis of the density", "program": "our DFT code", "known_error": "In our tests on over 100 crystals, our DFT code's and VASP's mean charges of an element differed by 0.01 e in the median, and by about 0.3 e at most, in perchlorates, where our DFT code's match a calculation with all the electrons."}, "notes": ["Sites are numbered by element in the order of the structure's list, and are given only where an element's atoms differ by 0.05 e or more.", "A Bader charge is not an oxidation state: in a salt it's usually smaller, and in an alloy it also counts how the atoms share the space.", "Our own script averages the atoms' charges, and gives any maximum of the density on a bond between two like atoms of a non-metal or metalloid to those atoms.", "The remaining notes are on the crystal's structure and ground state.", "In a crystal of molecules, the gap in r²SCAN+rVV10 was typically 35 to 45% narrower than by G₀W₀ in our tests."], "structure": {"cell": {"a": 7.626, "b": 8.921, "c": 11.355, "alpha": 75.5, "beta": 79.59, "gamma": 90.02}, "sites": [["C", "2i", 0.0226, 0.3221, 0.145], ["C", "2i", 0.0487, 0.1672, 0.1468], ["C", "2i", 0.0973, 0.9393, 0.8021], ["C", "2i", 0.1469, 0.6371, 0.8115], ["C", "2i", 0.195, 0.6983, 0.3894], ["C", "2i", 0.2239, 0.1171, 0.0905], ["C", "2i", 0.2431, 0.5571, 0.4555], ["C", "2i", 0.2656, 0.8857, 0.7642], ["C", "2i", 0.2851, 0.6443, 0.2019], ["C", "2i", 0.3052, 0.6988, 0.0645], ["C", "2i", 0.3171, 0.4533, 0.3898], ["C", "2i", 0.3416, 0.4996, 0.2599], ["C", "2i", 0.3672, 0.2973, 0.4557], ["C", "2i", 0.4273, 0.9926, 0.7148], ["H", "2i", 0.0355, 0.8701, 0.2147], ["H", "2i", 0.1322, 0.4074, 0.1083], ["H", "2i", 0.1743, 0.7065, 0.0374], ["H", "2i", 0.2094, 0.0815, 0.0069], ["H", "2i", 0.2223, 0.5274, 0.5556], ["H", "2i", 0.2698, 0.0175, 0.1531], ["H", "2i", 0.3242, 0.2121, 0.0651], ["H", "2i", 0.3116, 0.2067, 0.4217], ["H", "2i", 0.3167, 0.2753, 0.5549], ["H", "2i", 0.3691, 0.8152, 0.032], ["H", "2i", 0.3844, 0.6213, 0.0185], ["H", "2i", 0.4405, 0.0394, 0.6148], ["H", "2i", 0.4206, 0.0909, 0.7562], ["H", "2i", 0.4533, 0.0701, 0.269], ["H", "2i", 0.5121, 0.2875, 0.4404], ["H", "2i", 0.5132, 0.3463, 0.2211], ["O", "2i", 0.0856, 0.0927, 0.7932], ["O", "2i", 0.4123, 0.406, 0.1889], ["N", "2i", 0.2102, 0.7412, 0.2684], ["N", "2i", 0.2872, 0.7347, 0.7706], ["Br", "2i", 0.1055, 0.846, 0.479], ["Br", "2i", 0.1861, 0.4254, 0.8114]], "relaxed_in": "r²SCAN+rVV10", "starting_structure": "a measured one from the Crystallography Open Database"}, "values": {"mean_charges_e": {"C": 0.24, "H": 0.12, "O": -1.23, "N": -1.35, "Br": -0.09}, "charges_of_unlike_sites_e": {"C1": 0.04, "C2": 0.01, "C3": 0.58, "C4": 0.54, "C5": 0.54, "C6": -0.03, "C7": 0.02, "C8": 0.57, "C9": 0.55, "C10": -0.03, "C11": 0.01, "C12": 0.6, "C13": -0.03, "C14": -0.01, "H1": 0.63, "H2": 0.1, "H3": 0.05, "H4": 0.05, "H5": 0.09, "H6": 0.05, "H7": 0.05, "H8": 0.04, "H9": 0.04, "H10": 0.02, "H11": 0.07, "H12": 0.04, "H13": 0.04, "H14": 0.04, "H15": 0.05, "H16": 0.63}, "mean_basin_volumes_Å3": {"C": 9.7, "H": 6.0, "O": 16.3, "N": 13.8, "Br": 35.7}}, "ground_state": {"method": "r²SCAN+rVV10", "program": "our DFT code", "energy_above_hull_meV_per_atom": 240, "magnetic_order": "none"}, "notes_on_the_results": {"notes": ["The remaining notes are on the crystal's structure and ground state.", "Its volume ends 6% smaller than in the measured structure from which it began. The calculation leaves out thermal and zero-point expansion."]}, "run_times": {"this_property": ["Our DFT code, r²SCAN+rVV10 single point with Bader charges (72 atoms, 60 k-points): 27 s on 16 vCPUs (AMD EPYC)."]}}